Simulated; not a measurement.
{"formula": "In2O3", "space_group": "Ia-3", "property": "a dopant's or impurity's charge states, levels and formation energy", "of": {"defect": "Ru on In's site", "site": ["In", "8a", 0, 0, 0]}, "series": ["Guests on In's site in In2O3 (Ia-3)", "Ru on In's site in different crystals"], "results": {"r²SCAN": {"method": {"name": "r²SCAN supercell at one k-point, searched from several starting structures in PBEsol, corrected for its size, and set against HSE06's band edges, with the energies of the states that are stable or nearly so from a larger supercell of 160 atoms", "program": "VASP 6.6.1 for the supercells and the alignment of the band edges, and our DFT code for the host's permittivities, gap in HSE06 and competing phases, with our own scripts for the search, the relaxations and the size correction", "known_error": "As it's run here, against 33 measured levels of 4d and 5d metals on a site (21 in Si or Ge), this method was 0.18 eV off on average, or 14% of the gap (35% at worst), and mostly too high, where guessing mid-gap is 26% off. Any that it didn't find in the gap (5) count as at its edge. That passed our mark. The tests of the method as it's run here weren't blind: the calculation, and our rules for which values count, were refined after results on those cases had been seen, though nothing was fitted to them. Formation energies were checked only for 8 interstitial 3d metals in Si, and were 0.43 eV (16%) from measured ones on average, and mostly too low.", "formation_energies": "They are VASP's, all lowered by 0.07 eV, which is our DFT code's difference from it on single points at a charge of +2, each with its own elements. That is because VASP's PAW files here are lighter."}, "values": {"host_band_gap_in_HSE06_eV": 2.6, "stable_charges": [2, 1, 0], "further_charges_may_be_stable": true, "transition_levels": [{"charges": "+2/+1", "above_valence_band_eV": 1.68, "below_conduction_band_eV": 0.92}, {"charges": "+1/0", "above_valence_band_eV": null, "below_conduction_band_eV": null}], "formation_energy_with_fermi_level_at_valence_band_top_eV": {"+3": -2.99, "+2": -3.65, "+1": -1.96, "0": null}, "formation_energy_with_fermi_level_in_mid_gap_eV": -1.04, "growth_for_these_energies": {"favours_the_defect": "most", "chemical_potentials_from_elements_at_0_K_eV": {"Ru": 0.0, "In": -1.94}, "in_equilibrium_with": ["elemental Ru", "solid RuO₂ from the Materials Project"]}, "unpaired_electrons": {"+2": 3, "+1": 2}}, "bader_charges": {"method": "Bader's partition of r²SCAN's density in our DFT code, on VASP's structures and spins, in units of e. They are usually much smaller than formal charges.", "by_the_cell's_charge": {"+2": {"guest": 2.16, "atom_that_it_replaces": 1.96, "nearest_neighbours": [{"element": "O", "count": 6, "mean_charge": -1.16, "in_the_perfect_crystal": -1.3}]}, "+1": {"guest": 1.9, "atom_that_it_replaces": 1.96, "nearest_neighbours": [{"element": "O", "count": 6, "mean_charge": -1.2, "in_the_perfect_crystal": -1.3}]}}}, "second_code": {"method": "Our DFT code repeated the stable states in r²SCAN as single points on VASP's structures and spins, with its own PAW files and its own energies of the elements. It then searched each for a lower electronic state, with the spin free and the atoms held. The structures, the band edges, any change in a larger supercell and any hydrogen-like estimate are taken from the first calculation, so those aren't checked.", "levels_above_valence_band": {"(+2/+1)": {"VASP_eV": 1.68, "dft_eV": 1.71, "difference_as_percent_of_the_gap": 0.9}}, "formation_energy_from_the_elements_in_mid_gap": {"VASP_eV": 0.97, "dft_eV": 0.9, "difference_as_percent": -7.1}, "search_by_charge": {"+2": "It found no state more than 0.05 eV lower.", "+1": "It found no state more than 0.05 eV lower."}}}, "HSE06": {"method": {"name": "HSE06 supercell at one k-point, with the atoms relaxed from where r²SCAN left them after a search in PBEsol, and also from where the other hybrid did, and corrected for its size, with r²SCAN's changes of energy in a larger supercell of 160 atoms", "program": "Our DFT code, after the semilocal runs in VASP 6.6.1, with our own scripts for the search, the relaxations and the size correction", "known_error": "As it's run here, against 33 measured levels of 4d and 5d metals on a site (21 in Si or Ge), this method was 0.12 eV off on average, or 10% of the gap (32% at worst), and mostly too high, where guessing mid-gap is 26% off. Any that it didn't find in the gap (6) count as at its edge. That passed our mark. The tests of the method as it's run here weren't blind: the calculation, and our rules for which values count, were refined after results on those cases had been seen, though nothing was fitted to them."}, "values": {"host_band_gap_eV": 2.61, "stable_charges": [2, 1, 0], "further_charges_may_be_stable": true, "transition_levels": [{"charges": "+2/+1", "above_valence_band_eV": 1.33, "below_conduction_band_eV": 1.28}, {"charges": "+1/0", "above_valence_band_eV": 2.4, "below_conduction_band_eV": 0.21}], "capture_of_a_carrier": {"charge_before": 1, "captures": "hole", "zero_phonon_line_eV": 1.33, "relaxation_energy_eV": 0.71, "mean_phonon_energy_meV": 66, "huang_rhys_factor": 10.8, "classical_barrier_to_nonradiative_capture_eV": 0.13, "emission_peak_if_radiative_eV": 0.62, "emission_width_at_300_K_eV": 0.55}}}, "DD-RSH-CAM": {"method": {"name": "DD-RSH-CAM supercell at one k-point, with the atoms relaxed from where r²SCAN left them after a search in PBEsol, and corrected for its size, with r²SCAN's changes of energy in a larger supercell of 160 atoms", "program": "Our DFT code, after the semilocal runs in VASP 6.6.1, with our own scripts for the search, the relaxations and the size correction", "known_error": "As it's run here, against 31 measured levels of 4d and 5d metals on a site (21 in Si or Ge), this method was 0.17 eV off on average, or 13% of the gap (32% at worst), and mostly too high, where guessing mid-gap is 25% off. Any that it didn't find in the gap (6) count as at its edge. That passed our mark. It gave no value for 2 more. The tests of the method as it's run here weren't blind: the calculation, and our rules for which values count, were refined after results on those cases had been seen, though nothing was fitted to them."}, "values": {"host_band_gap_eV": 3.68, "stable_charges": [2, 1, 0], "further_charges_may_be_stable": true, "transition_levels": [{"charges": "+2/+1", "above_valence_band_eV": 1.99, "below_conduction_band_eV": 1.69}, {"charges": "+1/0", "above_valence_band_eV": 3.08, "below_conduction_band_eV": 0.59}], "capture_of_a_carrier": {"charge_before": 1, "captures": "hole", "zero_phonon_line_eV": 1.99, "relaxation_energy_eV": 0.82, "mean_phonon_energy_meV": 67, "huang_rhys_factor": 12.2, "classical_barrier_to_nonradiative_capture_eV": 0.42, "emission_peak_if_radiative_eV": 1.17, "emission_width_at_300_K_eV": 0.6}}}}, "formation_energy_from_the_elements_in_mid_gap": {"about": "The guest comes from its element at 0 K, and any atom that it replaces returns to its own, so no compound limits their chemical potentials. The Fermi level is in the middle of HSE06's gap, and each method has its own lowest charge there. The elements have r²SCAN's structures and magnetic orders in each method, but for weak moments and moves worth under 0.05 eV, and any change that r²SCAN found in a larger supercell is added in each. Unless it's noted otherwise, the r²SCAN and rev-vdW-DF2 values are VASP's, shifted by our DFT code's difference from it on single points in r²SCAN. The HSE06 value comes from the same code and supercells as its levels, with no dispersion forces. The rev-vdW-DF2 value comes from single points in VASP on r²SCAN's structures and spins, at each charge within 0.5 eV of the lowest in r²SCAN. HSE06's and rev-vdW-DF2's formation energies haven't been checked against measurements. HSE06's value rests on elemental Ru, and a hybrid is poorly suited to a metal with partly filled d bands.", "r²SCAN": {"program": "VASP, shifted towards our DFT code", "charge": 2, "energy_eV": 0.9}, "HSE06": {"program": "our DFT code", "charge": 2, "energy_eV": 0.88, "by_charge_with_fermi_level_at_valence_band_top_eV": {"+2": -1.73, "+1": -0.4, "0": 2.0}}, "rev-vdW-DF2": {"program": "VASP, shifted towards our DFT code", "charge": 2, "energy_eV": 0.82}, "agreement": {"on_the_sign": "they agree", "spread_eV": 0.08, "spread_as_percent_of_the_mean_size": 9}}, "explaining_quantities": {"about": "These are for the first supercell, and the charges that came out stable, except those whose energy is only an estimate. Each functional relaxes from the last one's structure, and stops once it's predicted to gain under 8 meV more (16 in r²SCAN, after its first step), so distances may be a few hundredths of an Å off its own minimum, or still the last one's. One k-point can split bonds that should be equal, by as much as 6% for a soft centre in a narrow gap, and so a splitting of that size doesn't show a real distortion. A guest's move off its site may be false too. Orbitals are Kohn–Sham ones at the supercell's one k-point, which misses the band edges, and count from that functional's own valence-band top with no correction for the cell's charge, so they aren't transition levels. The nearest atoms needn't all be bonded.", "host_band_edges_on_r²SCAN's_structure_with_the_mean_potentials_aligned": {"r²SCAN": {"valence_band_top_eV": 0.0, "conduction_band_bottom_eV": 1.66}, "HSE06": {"valence_band_top_eV": -0.75, "conduction_band_bottom_eV": 1.85}}, "host_static_permittivity_in_r²SCAN_principal_values": [10.5, 10.5, 10.5], "r²SCAN": {"moments_and_shares": "within VASP's atomic spheres", "nearest_atoms_of_the_replaced_atom_Å": {"O": [2.18, 2.18, 2.18, 2.18, 2.18, 2.18]}, "by_charge": {"+2": {"nearest_atoms_Å": {"O": [1.98, 1.98, 1.98, 1.98, 1.98, 1.98]}, "guest_off_its_site_Å": 0.0, "largest_move_of_a_host_atom_Å": 0.21, "the_cell's_moment_μB": 3, "moment_on_the_guest_μB": 2.16, "highest_filled_orbital": {"eV": -0.09, "percent_on_the_guest": 12}, "lowest_empty_orbital": {"eV": 1.4, "percent_on_the_guest": 70}}, "+1": {"nearest_atoms_Å": {"O": [2.03, 2.03, 2.03, 2.03, 2.03, 2.03]}, "guest_off_its_site_Å": 0.0, "largest_move_of_a_host_atom_Å": 0.16, "the_cell's_moment_μB": 2, "moment_on_the_guest_μB": 1.65, "highest_filled_orbital": {"eV": 1.43, "percent_on_the_guest": 73}, "lowest_empty_orbital": {"eV": 2.12, "percent_on_the_guest": 79}}}}, "HSE06": {"moments_and_shares": "Hirshfeld's and Voronoi's, in our DFT code", "nearest_atoms_of_the_replaced_atom_Å": {"O": [2.18, 2.18, 2.18, 2.18, 2.18, 2.18]}, "by_charge": {"+3": {"is_settled": false, "nearest_atoms_Å": {"O": [1.95, 1.95, 1.95, 1.97, 1.98, 1.98]}, "guest_off_its_site_Å": 0.01, "largest_move_of_a_host_atom_Å": 0.27, "the_cell's_moment_μB": 2, "moment_on_the_guest_μB": 2.17, "highest_filled_orbital": {"eV": -0.01, "percent_on_the_guest": 2}, "lowest_empty_orbital": {"eV": 1.54, "percent_on_the_guest": 0}}, "+2": {"nearest_atoms_Å": {"O": [1.97, 1.97, 1.97, 1.97, 1.97, 1.97]}, "guest_off_its_site_Å": 0.0, "largest_move_of_a_host_atom_Å": 0.23, "the_cell's_moment_μB": 3, "moment_on_the_guest_μB": 2.16, "highest_filled_orbital": {"eV": -0.12, "percent_on_the_guest": 1}, "lowest_empty_orbital": {"eV": 2.46, "percent_on_the_guest": 62}}, "+1": {"nearest_atoms_Å": {"O": [2.02, 2.02, 2.02, 2.02, 2.03, 2.03]}, "guest_off_its_site_Å": 0.0, "largest_move_of_a_host_atom_Å": 0.17, "the_cell's_moment_μB": 2, "moment_on_the_guest_μB": 1.62, "highest_filled_orbital": {"eV": 1.02, "percent_on_the_guest": 58}, "lowest_empty_orbital": {"eV": 3.34, "percent_on_the_guest": 68}}, "0": {"nearest_atoms_Å": {"O": [2.09, 2.09, 2.09, 2.09, 2.09, 2.09]}, "guest_off_its_site_Å": 0.0, "largest_move_of_a_host_atom_Å": 0.1, "the_cell's_moment_μB": 1, "moment_on_the_guest_μB": 0.89, "highest_filled_orbital": {"eV": 1.78, "percent_on_the_guest": 69}, "lowest_empty_orbital": {"eV": 3.56, "percent_on_the_guest": 2}}}}, "DD-RSH-CAM": {"moments_and_shares": "Hirshfeld's and Voronoi's, in our DFT code", "nearest_atoms_of_the_replaced_atom_Å": {"O": [2.18, 2.18, 2.18, 2.18, 2.18, 2.18]}, "by_charge": {"+3": {"is_settled": false, "nearest_atoms_Å": {"O": [1.95, 1.95, 1.95, 1.96, 1.97, 1.98]}, "guest_off_its_site_Å": 0.01, "largest_move_of_a_host_atom_Å": 0.28, "the_cell's_moment_μB": 2, "moment_on_the_guest_μB": 2.35, "highest_filled_orbital": {"eV": -0.01, "percent_on_the_guest": 0}, "lowest_empty_orbital": {"eV": 3.69, "percent_on_the_guest": 0}}, "+2": {"nearest_atoms_Å": {"O": [1.96, 1.96, 1.96, 1.96, 1.96, 1.96]}, "guest_off_its_site_Å": 0.0, "largest_move_of_a_host_atom_Å": 0.24, "the_cell's_moment_μB": 3, "moment_on_the_guest_μB": 2.35, "highest_filled_orbital": {"eV": -0.12, "percent_on_the_guest": 0}, "lowest_empty_orbital": {"eV": 4.01, "percent_on_the_guest": 62}}, "+1": {"nearest_atoms_Å": {"O": [2.02, 2.02, 2.02, 2.02, 2.02, 2.02]}, "guest_off_its_site_Å": 0.0, "largest_move_of_a_host_atom_Å": 0.17, "the_cell's_moment_μB": 2, "moment_on_the_guest_μB": 1.71, "highest_filled_orbital": {"eV": 0.84, "percent_on_the_guest": 54}, "lowest_empty_orbital": {"eV": 4.61, "percent_on_the_guest": 0}}, "0": {"nearest_atoms_Å": {"O": [2.09, 2.09, 2.09, 2.09, 2.09, 2.1]}, "guest_off_its_site_Å": 0.0, "largest_move_of_a_host_atom_Å": 0.1, "the_cell's_moment_μB": 1, "moment_on_the_guest_μB": 0.92, "highest_filled_orbital": {"eV": 1.49, "percent_on_the_guest": 66}, "lowest_empty_orbital": {"eV": 4.67, "percent_on_the_guest": 1}}}}}, "structure": {"host": {"relaxed_in": "r²SCAN", "relaxed_by": "our DFT code", "cell": {"a": 10.157}, "sites": [["In", "8a", 0, 0, 0], ["In", "24d", 0.2839, 0, 0.25], ["O", "48e", 0.0954, 0.1401, 0.6322]], "starting_structure": "a measured one from the Crystallography Open Database"}, "defect_in_r²SCAN": {"supercell_vectors_Å": [[0.0, 0.0, -10.157], [0.0, 10.157, 0.0], [10.157, 0.0, 0.0]], "the_16_nearest_atoms_from_the_guest_by_charge_Å": {"+2": [["O", 0.81, -1.31, -1.25], ["O", -0.81, 1.31, 1.25], ["O", -1.25, 0.81, -1.31], ["O", 1.25, -0.81, 1.31], ["O", 1.31, 1.25, -0.81], ["O", -1.31, -1.25, 0.81], ["In", 2.2, 0.01, -2.55], ["In", -2.2, -0.01, 2.55], ["In", -2.55, 2.2, 0.01], ["In", 2.55, -2.2, -0.01], ["In", -0.01, 2.55, -2.2], ["In", 0.01, -2.55, 2.2], ["In", 2.9, 0.04, 2.55], ["In", -2.9, -0.04, -2.55], ["In", 2.55, 2.9, 0.04], ["In", -2.55, -2.9, -0.04]], "+1": [["O", -1.27, 0.86, -1.32], ["O", 1.27, -0.87, 1.32], ["O", 1.33, 1.27, -0.86], ["O", -0.87, 1.32, 1.27], ["O", -1.33, -1.27, 0.87], ["O", 0.87, -1.33, -1.27], ["In", 2.19, 0.01, -2.54], ["In", -2.54, 2.19, 0.02], ["In", -0.02, 2.54, -2.19], ["In", -2.19, -0.02, 2.54], ["In", 2.54, -2.19, -0.02], ["In", 0.02, -2.54, 2.19], ["In", 2.88, 0.02, 2.53], ["In", 2.53, 2.88, 0.02], ["In", 0.02, 2.53, 2.88], ["In", -2.88, -0.03, -2.53]]}}}, "notes": {"on all the methods": ["Charges from +3 to −3 were calculated, in a supercell of 80 atoms whose images lie 10.2 Å apart. There, at one mean-value k-point, away from Γ, VASP relaxed 81 defect structures with PBEsol, and then, with r²SCAN, the best at each charge that the defect held. A relaxation stops, often at its first step in the second functional, once it is predicted to gain under 4 meV more in the first or 8 meV in the second (16 after its first step), and that gain is counted. One that runs out of steps may have up to 50 meV left. The size correction (after Kumagai and Oba) uses a static permittivity of 10.5. Of the structures in PBEsol, 12 began from random distortions on the reported site, at charges of +2, +1 and 0. Where PBEsol left other forms near the best there, the lowest few were relaxed in r²SCAN too. That stage found no clearly lower state that is counted. Each of two sites of In had its own search through the charges. The numbers here are for the site In1, on which the defect costs least in PBEsol at a charge of −1.", "The levels on the other site are only for information, and are from r²SCAN's energies in the first supercell, counted from HSE06's valence-band top. On In2 it costs 0.24 eV more in mid-gap, and has (+3/+2) at 0.51 eV; (+2/+1) at 1.72 eV; (+1/0) not settled, though that isn't settled. On In2 the levels aren't settled, since at a charge of −1 a run didn't finish or didn't settle. So a lower state on another site may have been missed.", "Only the nearest neighbours are listed, so longer bonds may be left out.", "An element's sites are numbered in the order in which the structure lists them.", "Every value leaves out spin–orbit coupling, which in r²SCAN hardly changes the host's gap.", "The host was relaxed with its symmetry kept. On a coarser k-mesh that both codes took, VASP's gap with the supercell's PAW files differs from our DFT code's in HSE06 by +0.003 eV (+0.1%), and in DD-RSH-CAM by −0.003 eV (−0.1%).", "DD-RSH-CAM's share of exact exchange comes from the electronic permittivity in r²SCAN, and wasn't made self-consistent. Fitted to the screening in the random-phase approximation on r²SCAN's bands, its inverse range is 1.40 Å⁻¹.", "The search can still miss a lower structure. In 91 settled defects of a random sample, twelve further random starting structures at each charge that they held lowered the least energy at some Fermi level by over 0.1 eV in 11, in r²SCAN's first supercell. The median of those falls was 0.4 eV (17% of the gap), and the largest 1.9 eV. Counting unstable charges too, 27 of 424 states fell by over 0.1 eV. This record's values include no such further random structures.", "To scale any error here, 0.1 eV is 3.8% of this crystal's gap in HSE06. The tests and other runs of ours that the methods' notes cite mostly used earlier builds of the programs."], "on r²SCAN": ["Aligned by the mean electrostatic potential, HSE06's valence-band top lies 0.75 eV below r²SCAN's, and its conduction-band bottom 0.19 eV above r²SCAN's, whose gap is 1.66 eV with the supercell's settings. Unless it is said below, a deep level stays put while those edges move, so its depth changes by that edge's shift.", "With r²SCAN, VASP also relaxed the states that are stable or nearly so in a larger supercell, of 160 atoms whose images lie 14.4 Å apart, and corrected them likewise. That changed their energies by −0.05 eV at +2, −0.02 eV at +1 and −0.03 eV at 0. The results include those changes, while the structures and the relaxation that follows a capture are the first cell's. Any other charge takes the change of the nearest one that was repeated. Counting from the valence-band top, the first cell alone gave (+2/+1) at 1.65 eV; (+1/0) not settled.", "The level (+1/0) isn't given: a further electron may well be held like the one before it, but this method can't show how deeply. It isn't known whether the defect can turn negative.", "At a charge of +1, with two unpaired electrons and 85% of the atoms' spin on one Ru, it has 6 O at 2.03 Å, where In had 6 O at 2.18 Å. At a charge of +2, with three unpaired electrons and 75% of the atoms' spin on one Ru, it has 6 O at 1.98 Å, where In had 6 O at 2.18 Å.", "Of that relaxation, 0.27 eV is the correction for the cell's size, mostly for the ions' polarisation beyond it. The motion and its forces are only those within the cell. By the forces that set off that motion, the phonons' mean energy is 64 meV, and so the Huang–Rhys factor is 8.5. That makes the band 0.44 eV wide at half its height in the cold, and 0.48 eV at 300 K. The two states' parabolas cross 0.60 eV up, which is the classical barrier to capture without light. Any error in HSE06's gap passes into these energies. Stiff modes rule the phonons' mean energy, so the Huang–Rhys factor is a lower bound. This isn't the light of a transition within Ru's own d or f shells, which wasn't calculated. The hole is taken from its band's edge, though by this method it first traps itself in this crystal, by 0.34 eV, which would lower the zero-phonon line by as much. In our tests of an earlier version of this method in GaN, emission peaks were 0.15 to 0.9 eV too low, or 4 to 26% of its gap.", "Where Ru has a partly filled d or f shell, its levels are less sure, since r²SCAN misplaces such a shell. At a charge of −1 a state with two unpaired electrons lay lowest in PBEsol, but had some of its charge in a band. So the one that was kept, with no unpaired electrons, may be an excited state, and that charge more stable than it seems.", "These further numbers aren't settled. By r²SCAN's own states, at +3, +2, +1, 0, −1 and −3, (+1/0) lies 0.07 eV inside the conduction band.", "These numbers aren't settled, and are only for information. With the Fermi level at the valence-band top, the formation energy came out at 0.61 eV or less at a charge of 0. A bound isn't a run's energy, but that of the next charge with a weakly bound carrier added.", "With the Fermi level at the valence-band top, the formation energy is 4.32 eV at a charge of −1 and 12.30 eV at −3. By these runs those charges are never stable, and in a larger cell the defect may not keep them.", "O₂ is taken as no richer than at 1000 K and 1 bar, and all else is at 0 K. With the Fermi level less than 1.96 eV above the valence-band top its energy is below zero, so it would form until it had pushed the Fermi level back.", "At a charge of +3, where it isn't stable, the last carriers may be the band's own, which only so small a cell holds near the defect. HSE06 often makes so wide a gap too narrow, by a few tenths of an eV or, in the widest, by over 2 eV, so levels may lie further from one edge or both than is given, and one just inside the true gap may be missed. The edges' error also passes into the formation energies of charged states, and of those with a shallow or localised carrier.", "The chemical potentials rest on energies at 0 K in r²SCAN, by our DFT code, of the elements, the host and any competing phases, each relaxed within its symmetry and searched for lower magnetic states in small cells. Those phases were picked from lists of known and predicted crystals by earlier calculations and learned potentials' estimates, so one may have been missed. Unmeasured cells that seem to be only the host with a little of the guest weren't counted."], "on HSE06": ["Our DFT code then relaxed the perfect cell and eight of the defect's structures in HSE06, on the same lattice. The perfect cell's atoms hardly moved. The valence-band top and the gap of 2.61 eV are HSE06's by our DFT code for the crystal's own cell, whose atoms were relaxed likewise, but on a k-mesh and with its symmetry kept. That hardly changed the gap.", "At a charge of +3 the last holes include some on the host's atoms, up to 6.6 Å from the guest. Their level of 0.00 eV is hardly deeper, if at all, than that of a hole in the perfect crystal, which we estimate at 0.19 eV. So that charge isn't counted. Whether a charge more positive than +2 is stable isn't known.", "At each structure's end our DFT code searched for a lower electronic state, with the net spin free. The atoms were held in that search, so it can miss a state that is lower only once they have moved. For the states that count it found none more than 0.03 eV lower.", "At a charge of +3 the defect was also relaxed from the structure and spin that it has in DD-RSH-CAM, which gave the state that counts, whose gain on relaxing is from there.", "With r²SCAN, VASP also relaxed the states that are stable or nearly so in a larger supercell, of 160 atoms whose images lie 14.4 Å apart, and corrected them likewise. That changed their energies by −0.05 eV at +2, −0.02 eV at +1 and −0.03 eV at 0. HSE06 wasn't run in that cell, and its energies at those charges are given the same changes. Any other charge takes the change of the nearest one that was repeated.", "As the Fermi level rises through the gap, the defect's charge seems to go from +3 to +2, then +1, then 0. (+3/+2) isn't settled, and came out 0.00 eV above the valence-band top and 2.60 eV below the conduction-band bottom. (+2/+1) lies 1.33 eV above the valence-band top and 1.28 eV below the conduction-band bottom. (+1/0) lies 2.40 eV above the valence-band top and 0.21 eV below the conduction-band bottom. No negative state was found to be stable in the gap.", "At a charge of 0, with one unpaired electron and 89% of the atoms' spin on one Ru, it has 6 O at 2.09 Å, where In had 6 O at 2.18 Å. At a charge of +1, with two unpaired electrons and 81% of the atoms' spin on one Ru, it has 6 O at 2.02 Å, where In had 6 O at 2.18 Å. At a charge of +2, with three unpaired electrons and 72% of the atoms' spin on one Ru, it has 6 O at 1.97 Å, where In had 6 O at 2.18 Å. At a charge of +3, with two unpaired electrons and 55% of the atoms' spin on one Ru, it has 6 O at 1.95 to 1.98 Å, where In had 6 O at 2.18 Å.", "In HSE06 some of the charge is in a band at a charge of −3, so that state is left out.", "The defect's own relaxation in HSE06 gained 0.03 eV at +3, 0.03 eV at +2, 0.01 eV at +1, 0.01 eV at 0 and 0.07 eV at −1.", "At a charge of +1 the defect can capture a hole from the valence-band top, which frees 1.33 eV. The atoms then move, by 1.3 amu^½ Å in mass-weighted distance, and give 0.71 eV to phonons, so the emission peaks at 0.62 eV. Of that relaxation, 0.28 eV is the correction for the cell's size, mostly for the ions' polarisation beyond it. The motion and its forces are only those within the cell. By the forces that set off that motion, the phonons' mean energy is 66 meV, and so the Huang–Rhys factor is 11. That makes the band 0.51 eV wide at half its height in the cold, and 0.55 eV at 300 K. The two states' parabolas cross 0.13 eV up, which is the classical barrier to capture without light. Any error in HSE06's gap passes into these energies. Stiff modes rule the phonons' mean energy, so the Huang–Rhys factor is a lower bound. This isn't the light of a transition within Ru's own d or f shells, which wasn't calculated. This hybrid's light, as it's calculated here, wasn't checked against measurement.", "Where Ru has a partly filled d or f shell, its levels are less sure, since its starting structures and spins come from semilocal functionals, and a hybrid too can misplace such a shell. That near the valence-band top, and at so high a charge, (+3/+2) may not lie in the gap at all, given the error of the correction for the cell's size.", "HSE06 often makes so wide a gap too narrow, by a few tenths of an eV or, in the widest, by over 2 eV, so levels may lie further from one edge or both than is given, and one just inside the true gap may be missed.", "The search can miss holes that are trapped on separate anions, and the hybrid was given a further start for them only where its notes say so, on one choice of atoms. So a state with several holes may lie lower than any here, by some tenths of an eV or more, which would move or add levels on the valence band's side."], "on DD-RSH-CAM": ["Our DFT code then relaxed the perfect cell and seven of the defect's structures in DD-RSH-CAM, on the same lattice. The perfect cell's atoms moved by up to 0.01 Å, which gained 0.03 eV, and the defect's structures were given the same moves beforehand. The valence-band top and the gap of 3.68 eV are DD-RSH-CAM's by our DFT code for the crystal's own cell, whose atoms were relaxed likewise, but on a k-mesh and with its symmetry kept. That hardly changed the gap. DD-RSH-CAM's share of exact exchange falls from 100% at short range to 23% at long range, which is the inverse of the crystal's electronic permittivity, and is half way between at 0.3 Å.", "At a charge of +3 the last holes include some on the host's atoms, up to 6.6 Å from the guest. Their level of 1.04 eV is hardly deeper, if at all, than that of a hole in the perfect crystal, which we estimate at 1.22 eV. So that charge isn't counted. Whether a charge more positive than +2 is stable isn't known.", "At each structure's end our DFT code searched for a lower electronic state, with the net spin free. The atoms were held in that search, so it can miss a state that is lower only once they have moved. For the states that count it found none more than 0.03 eV lower.", "With r²SCAN, VASP also relaxed the states that are stable or nearly so in a larger supercell, of 160 atoms whose images lie 14.4 Å apart, and corrected them likewise. That changed their energies by −0.05 eV at +2, −0.02 eV at +1 and −0.03 eV at 0. DD-RSH-CAM wasn't run in that cell, and its energies at those charges are given the same changes. Any other charge takes the change of the nearest one that was repeated.", "As the Fermi level rises through the gap, the defect's charge seems to go from +3 to +2, then +1, then 0. (+3/+2) isn't settled, and came out 1.04 eV above the valence-band top and 2.63 eV below the conduction-band bottom. (+2/+1) lies 1.99 eV above the valence-band top and 1.69 eV below the conduction-band bottom. (+1/0) lies 3.08 eV above the valence-band top and 0.59 eV below the conduction-band bottom. No negative state was found to be stable in the gap.", "That puts (+2/+1) 0.92 eV below HSE06's conduction-band bottom.", "At a charge of 0, with one unpaired electron and 93% of the atoms' spin on one Ru, it has 6 O at 2.09 Å, where In had 6 O at 2.18 Å. At a charge of +1, with two unpaired electrons and 86% of the atoms' spin on one Ru, it has 6 O at 2.02 Å, where In had 6 O at 2.18 Å. At a charge of +2, with three unpaired electrons and 78% of the atoms' spin on one Ru, it has 6 O at 1.96 Å, where In had 6 O at 2.18 Å. At a charge of +3, with two unpaired electrons and 58% of the atoms' spin on one Ru, it has 6 O at 1.95 to 1.98 Å, where In had 6 O at 2.18 Å.", "In DD-RSH-CAM some of the charge is in a band at a charge of −3, so that state is left out.", "The defect's own relaxation in DD-RSH-CAM gained 0.93 eV at +3, 0.07 eV at +2, 0.02 eV at +1, 0.01 eV at 0 and 0.21 eV at −1.", "At a charge of +1 the defect can capture a hole from the valence-band top, which frees 1.99 eV. The atoms then move, by 1.4 amu^½ Å in mass-weighted distance, and give 0.82 eV to phonons, so the emission peaks at 1.17 eV. Of that relaxation, 0.31 eV is the correction for the cell's size, mostly for the ions' polarisation beyond it. The motion and its forces are only those within the cell. By the forces that set off that motion, the phonons' mean energy is 67 meV, and so the Huang–Rhys factor is 12. That makes the band 0.55 eV wide at half its height in the cold, and 0.60 eV at 300 K. The two states' parabolas cross 0.42 eV up, which is the classical barrier to capture without light. Any error in DD-RSH-CAM's gap passes into these energies. Stiff modes rule the phonons' mean energy, so the Huang–Rhys factor is a lower bound. This isn't the light of a transition within Ru's own d or f shells, which wasn't calculated. This hybrid's light, as it's calculated here, wasn't checked against measurement.", "Where Ru has a partly filled d or f shell, its levels are less sure, since its starting structures and spins come from semilocal functionals, and a hybrid too can misplace such a shell.", "In our tests on oxides of Zn, Cd or main-group metals, DD-RSH-CAM's gap was usually wider than the measured one, in nine of them by 0.7 eV on average. So this gap may be too wide, and levels may lie nearer one edge or both than is given.", "The search can miss holes that are trapped on separate anions, and the hybrid was given a further start for them only where its notes say so, on one choice of atoms. So a state with several holes may lie lower than any here, by some tenths of an eV or more, which would move or add levels on the valence band's side.", "No charge more positive than +3 was calculated, though it may reach one, so a level may be missing, and the formation energy too high."]}, "run_times": ["HSE06 single point, with a search for lower states, in our DFT code, 2 runs (80 atoms): 14 to 17 s each on one H100.", "HSE06 relaxation, with a search for lower states, in our DFT code, 4 runs (80 atoms): 13 to 41 s each on one H200.", "HSE06 band edges of the host in our DFT code (40 atoms): 54 s on 16 vCPUs (AMD EPYC).", "HSE06 relaxation of the host's own cell in our DFT code (40 atoms): 105 s on 8 vCPUs (AMD EPYC).", "HSE06 band edges of the host in our DFT code (40 atoms): 225 s on 8 vCPUs (Intel Xeon).", "HSE06 relaxation, with a search for lower states, in our DFT code, 5 runs (80 atoms): 20 to 48 s each on one H100.", "DD-RSH-CAM single point, with a search for lower states, in our DFT code (80 atoms): 454 s on 8 vCPUs (AMD EPYC).", "DD-RSH-CAM relaxation, with a search for lower states, in our DFT code (80 atoms): 398 s on 8 vCPUs (AMD EPYC).", "DD-RSH-CAM band edges of the host in our DFT code (40 atoms): 102 s on 16 vCPUs (AMD EPYC).", "DD-RSH-CAM relaxation of the host's own cell in our DFT code (40 atoms): 226 s on 8 vCPUs (Intel Xeon).", "DD-RSH-CAM band edges of the host in our DFT code (40 atoms): 318 s on 8 vCPUs (AMD EPYC).", "DD-RSH-CAM relaxation, with a search for lower states, in our DFT code, 5 runs (80 atoms): 32 to 76 s each on one H200.", "DD-RSH-CAM relaxation, with a search for lower states, in our DFT code, 3 runs (80 atoms): 19 to 64 s each on one H100.", "DD-RSH-CAM single point, with a search for lower states, in our DFT code (80 atoms): 36 s on one H200.", "HSE06 single point of a reference in our DFT code, 2 runs (1 to 2 atoms): 26 to 45 s each on 8 vCPUs (AMD EPYC).", "r²SCAN single point, with a search for lower states, in our DFT code, 3 runs (80 atoms): 42 to 123 s each on 8 vCPUs (AMD EPYC).", "r²SCAN single point of a reference in our DFT code, 2 runs (1 to 2 atoms): 4 to 10 s each on 8 vCPUs (AMD EPYC)."]}